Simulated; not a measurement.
{"formula": "Ba2AgCuTe2F2", "space_group": "P-4m2", "property": "elastic stiffness", "method": {"name": "r²SCAN, from the stresses under small strains with the atoms relaxed, at 0 K", "program": "dft", "known_error": "In our tests of r²SCAN on semiconductors and insulators without moments, the bulk modulus was typically 6% from the measured one (167 crystals), and the shear modulus 4%, mostly too high (57)."}, "notes": ["The values leave out spin–orbit coupling.", "The remaining notes are on the crystal's structure and ground state.", "r²SCAN puts Cu's and Ag's filled d levels too high, so such a compound's gap is typically 0.6 to 1.1 eV too narrow, and can close.", "With spin–orbit coupling a gap in r²SCAN is usually too narrow, so it needn't be nearer the real one than the gap without."], "caution": "Some of these results are doubtful; see the notes after them.", "structure": {"cell": {"a": 4.499, "c": 9.533}, "sites": [["Ag", "1a", 0, 0, 0], ["Ba", "2g", 0, 0.5, 0.3493], ["Cu", "1b", 0.5, 0.5, 0], ["Te", "2g", 0, 0.5, 0.826], ["F", "1c", 0.5, 0.5, 0.5], ["F", "1d", 0, 0, 0.5]], "relaxed_in": "r²SCAN", "starting_structure": "a calculated one from the Open Quantum Materials Database"}, "values": {"bulk_modulus_GPa": null, "shear_modulus_GPa": null, "young_modulus_GPa": null, "poisson_ratio": null, "elastically_stable": null, "elastic_constants_GPa": null, "density_g_per_cm3": 6.36}, "ground_state": {"method": "r²SCAN", "program": "dft", "energy_above_hull_meV_per_atom": 22, "magnetic_order": "none"}, "notes_on_the_results": {"notes": ["A strain of about 1% moves atoms by up to 0.18 Å, too far for the stresses to be taken as linear in it, so there are no reliable elastic constants. The crystal is very soft along that motion, or unstable. Atoms of the site Ag move furthest, one of them roughly along a, under the strain ε₂ = +1%, ε₅ = −1.5% (x along a and y in the plane of a and b).", "A linear fit to the stresses all the same gives, in GPa, C₁₁ = 90.5, C₁₂ = 28.4, C₁₃ = 38.4, C₃₃ = 52.3, C₄₄ = −14.7, C₆₆ = 17.8 (atoms relaxed under strains of about 1%, x along a and y in the plane of a and b). By those the crystal would be mechanically unstable, but such a fit can't show that it is. These numbers may be far off, and don't count as results."]}, "run_times": {"this_property": ["r²SCAN relaxation in a fixed cell for the elastic constants, 2 runs (8 atoms, 100 k-points, 7 steps): 27 to 29 s each on 16 vCPUs (AMD EPYC).", "r²SCAN relaxation in a fixed cell for the elastic constants, 2 runs (8 atoms, 100 k-points, 3 steps): 31 to 33 s each on 4 vCPUs (AMD EPYC).", "Together these used 19 vCPU-minutes."]}}